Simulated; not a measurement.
{"material": "amorphous B₅₇Mg₁₉Al₁₈Si₆ oxide", "family": "silicate glasses and oxynitrides", "design": {"base": "B", "second": "Si", "second_percent": 6, "third": "Al", "third_percent": 18, "fourth": "Mg", "fourth_percent": 19, "nitrogen": 0}, "nominal_atomic_percent": {"Al": 7.39, "B": 23.41, "Mg": 7.8, "O": 58.93, "Si": 2.46}, "method": "The learned potential PET-MAD-S 1.6 cooled 6 melts of about 100 atoms (starting temperature 2700 to 3500 K) at 74 to 95 K/ps, with its pressure corrected to DFT's, to 45% of their starting temperature, and then to 300 K in a few ps. r²SCAN+rVV10 then relaxed each glass's atoms and volume at 0 K. Springs kept the hot anions from pairing. So fast a quench leaves more disorder than a real glass has, and the composition may really crystallise or unmix. VASP then calculated the cells in r²SCAN+rVV10 at one k-point, without spin. A cell counts as relaxed if no force is over 0.15 eV/Å. A learned potential proposes how the ions follow a strain or a field, and directions in which it slides are pinned. That can leave one cell's modulus a fifth too high. The moduli are Voigt's averages, an upper bound. Neighbours are counted within 1.32 times the cation's usual distance to its three nearest anions, and their means are over the cations. The mean bond length averages each kind of bond's median. The formation energy is from the elements' crystals and molecules, whose runs had their own cutoff and k-meshes, with no correction. The electrons' responses are plain r²SCAN's. The spectrum is of independent electrons on a finer mesh, with the empty bands raised by HSE06's shift. Tauc's line is fitted where α is 30,000 to 200,000 per cm, and no gap is given where it ends well below the cells' lowest transitions. The index is at 633 nm, from ε∞ in a finite field, with that spectrum's dispersion.", "check_against_measurements": {"summary": "Against measurements on dense films and bulk glasses of oxides and oxynitrides, this method's mean error, and its root-mean-square error in a change, were: density 1% low and 5% (45 cases); Young's modulus 18% low and 21% (29 cases); index 1% high and 3% (34 cases); dielectric constant κ 3% low and 37% (76 cases); Tauc gap 13% low and 23% (31 cases, and 1 with no value). Over amorphous materials of all sorts, they were 1% high and 2% for 50 bond lengths, and 1% high and 13% for 53 coordination numbers. No formation energy or thermal conductivity was compared.", "properties": {"density": {"bar": "met", "least_change_taken_as_resolved": "12%"}, "Young's modulus": {"bar": "missed, with an error in a change of 21% (23% among films), against a bar of 11% and 64% for predicting no change", "least_change_taken_as_resolved": "26%"}, "refractive index": {"bar": "missed, with an error in a change of 4.1% among films, against a bar of 3.5% and 19% for predicting no change", "least_change_taken_as_resolved": "7%"}, "dielectric constant κ": {"bar": "missed, with an error in a change of 37% (45% among films), against a bar of 15% and 90% for predicting no change", "least_change_taken_as_resolved": "57%"}, "Tauc gap": {"bar": "missed, with an error in a change of 23%, against a bar of 9% and 39% for predicting no change", "least_change_taken_as_resolved": "26%"}, "mean bond length": {"bar": "missed, with an error in a change of 2.7% among films, against a bar of 2% and 22% for predicting no change", "least_change_taken_as_resolved": "4%"}, "mean coordination number": {"bar": "missed, with an error in a change of 13% (15% among films), against a bar of 10% and 69% for predicting no change", "least_change_taken_as_resolved": "17%"}}}, "density_g_per_cm3": {"mean": 2.373, "standard_error": 0.041, "cells": 6}, "youngs_modulus_gpa": {"mean": 61.632, "standard_error": 3.378, "cells": 6}, "refractive_index": {"mean": 1.553, "standard_error": 0.01, "cells": 4}, "static_dielectric_constant": {"mean": 5.346, "standard_error": 0.226, "cells": 4}, "tauc_gap_ev": {"mean": 7.026, "standard_error": 0.075, "cells": 4}, "mean_coordination": {"mean": 3.748, "standard_error": 0.008, "cells": 6}, "mean_bond_length_angstrom": {"mean": 1.651, "standard_error": 0.002, "cells": 6}, "formation_energy_ev_per_atom": {"mean": -2.757, "standard_error": 0.007, "cells": 6}, "reuss_lower_bound_on_youngs_modulus_gpa": 51.682, "neighbours": {"Al": {"O": {"number": 4.455, "median_distance_angstrom": 1.793}}, "B": {"O": {"number": 3.064, "median_distance_angstrom": 1.377}}, "Mg": {"O": {"number": 5.043, "median_distance_angstrom": 2.037}}, "O": {"Al": {"number": 0.555, "median_distance_angstrom": 1.793}, "B": {"number": 1.215, "median_distance_angstrom": 1.377}, "Mg": {"number": 0.671, "median_distance_angstrom": 2.037}, "Si": {"number": 0.17, "median_distance_angstrom": 1.625}}, "Si": {"O": {"number": 4.0, "median_distance_angstrom": 1.625}}}, "spectrum": {"note": "Near and below the gap it includes the defect states that so fast a quench leaves.", "photon_energy_ev": [6.0, 6.5, 7.0, 7.5, 8.0, 8.5, 9.0, 9.5, 10.0], "epsilon_2": [0.0, 0.008, 0.035, 0.104, 0.244, 0.485, 0.928, 1.47, 1.98]}, "notes_on_the_results": {"remarks": ["HSE06's highest filled and lowest empty levels at Γ, which may be a defect's, lie 6.27, 5.81, 6.37, 6.43 eV apart in the cells. It puts the six levels on each side of the gap 1.14 eV further apart, on average, than r²SCAN does.", "Tauc's line is fitted to the cells' mean r²SCAN spectrum of independent electrons, raised by that much, where α is 30,000 to 200,000 cm⁻¹. α first reaches 10,000 cm⁻¹ at 7.20 eV and 100,000 cm⁻¹ at 8.45 eV.", "The cells' own indices are 1.554, 1.543, 1.581, 1.534, and those cells' mean density is 2.411 g/cm³."]}, "run_times": ["melt and quench on the learned potential PET-MAD-S 1.6 (with VASP's single points, to correct its pressure), 6 runs (97 to 102 atoms): 2,854 to 6,021 s each on 4 vCPUs (AMD EPYC, Intel Xeon).", "r²SCAN+rVV10 relaxation in VASP, 6 runs (97 to 102 atoms): 298 to 888 s each on 16 vCPUs (AMD EPYC, Intel Xeon).", "r²SCAN response to a field in VASP, 4 runs (98 to 102 atoms): 447 to 1,003 s each on 16 vCPUs (AMD EPYC, Intel Xeon).", "r²SCAN+rVV10 force constants in VASP, 4 runs (98 to 102 atoms): 419 to 661 s each on 16 vCPUs (AMD EPYC).", "r²SCAN+rVV10 elastic constants in VASP, 6 runs (97 to 102 atoms): 583 to 910 s each on 16 vCPUs (AMD EPYC, Intel Xeon).", "HSE06 levels in VASP, 4 runs (98 to 102 atoms): 121 to 185 s each on 16 vCPUs (AMD EPYC).", "r²SCAN optical spectrum in VASP, 4 runs (98 to 102 atoms): 320 to 532 s each on 16 vCPUs (AMD EPYC, Intel Xeon)."]}